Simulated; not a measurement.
{"formula": "Ba2HgS5", "space_group": "Pnma", "property": "an insulator's quasiparticle gap, as photoemission measures it", "method": {"name": "G₀W₀, starting from the crystal as relaxed in r²SCAN+rVV10", "program": "dft", "settings": {"start": "r²SCAN"}, "as_run": ["G₀W₀ from r²SCAN, by the DFT code, on the structure that r²SCAN+rVV10 relaxed in the DFT code, with the screening's full dependence on frequency and without spin–orbit coupling or phonons."], "by_quantity": ["band gap, least direct gap: G₀W₀ from r²SCAN"], "in_general": "One step of many-body perturbation theory corrects a starting functional's band edges for screened exchange and correlation. Excitons, phonons and spin–orbit coupling, which usually lower absorption edges, are left out. Started from r²SCAN it averaged 0.1 eV above 24 simple solids' measured gaps, and started from HSE06 0.3, scattering by 0.2. From r²SCAN, shallow filled d levels left gaps too narrow, by 1.4 eV in CuCl and 0.5 in ZnO, probably partly because our basis is incomplete. The DFT code calculates the quasiparticle levels. Our own scripts extrapolate them in plane waves and k-points, interpolate the corrections onto the crystal's denser bands, and for heavy atoms may estimate spin–orbit coupling from its effect in r²SCAN."}, "notes": ["G₀W₀ from r²SCAN, by the DFT code, on the structure that r²SCAN+rVV10 relaxed in the DFT code, with the screening's full dependence on frequency and without spin–orbit coupling or phonons."], "structure": {"cell": {"a": 12.203, "b": 8.611, "c": 8.334}, "sites": [["Ba", "8d", 0.1878, 0.0067, 0.1431], ["Hg", "4c", 0.4915, 0.25, 0.9845], ["S", "4c", 0.1771, 0.25, 0.4448], ["S", "4c", 0.3056, 0.25, 0.9097], ["S", "4c", 0.4725, 0.25, 0.4296], ["S", "8d", 0.068, 0.5499, 0.8024]], "relaxed_in": "r²SCAN+rVV10", "starting_structure": "a measured one from the Crystallography Open Database"}, "values": {"band_gap_by_G₀W₀_from_r²SCAN_in_eV": 3.26, "least_direct_gap_by_G₀W₀_from_r²SCAN_in_eV": 3.27, "excess_of_the_least_direct_gap_over_the_band_gap_by_G₀W₀_from_r²SCAN_in_eV": 0.02}, "notes_on_the_results": {"notes": ["Band gap by G₀W₀: 3.26 eV, indirect, from the zone-boundary point k = (0, 0, 0.5) to a point near k = (0, 0, 0.4). At their nearest, the two edges' k-points lie 0.08 Å⁻¹ apart. The least direct gap is 3.27 eV, at the zone-boundary point k = (0, 0, 0.5). Here k is in the reciprocal axes of the conventional cell.", "In r²SCAN without rVV10, G₀W₀'s two edge states lie 1.93 eV apart. With bare exact exchange in place of r²SCAN's exchange and correlation they would lie 8.6 eV apart, so screening takes back 5.4 eV. The quasiparticles' weights Z are 0.77 at the top and 0.79 at the bottom.", "Convergence: 8 k-points, with the screening and the empty bands cut off at 100 eV, give an unconverged 3.18 eV. Extrapolating the mesh, from 4 and 8 points, changes that by 0.00 eV. Extrapolating the basis, by runs with harder PAW files and cutoffs of up to 260 eV on a coarser mesh, and by a remainder that is fitted to higher cutoffs in small cells, changes it by +0.08 eV. The numerical error is about ±0.06 eV, mostly from the basis.", "Spin–orbit coupling changes r²SCAN's gap by under 0.02 eV."], "on_the_method": {"caveats": ["The numerical error is about ±0.06 eV, mostly from the basis."], "uncertainty_of_the_calculation": {"band gap": "0.06 eV"}}}, "run_times": {"this_calculation": ["G₀W₀@r²SCAN quasiparticle energies with their ground state, 2 runs (32 atoms): 68 s (4 k-points, 2,128 bands, 100 eV screening cutoff) and 92 s (1 k-point, 4,354 bands, 165 eV screening cutoff) on 16 vCPUs (AMD EPYC).", "G₀W₀@r²SCAN quasiparticle energies with their ground state, 2 runs (32 atoms): 2.1 min (8 k-points, 2,128 bands, 100 eV screening cutoff) and 4.3 min (1 k-point, 8,476 bands, 260 eV screening cutoff) on 60 vCPUs (AMD EPYC).", "G₀W₀@r²SCAN quasiparticle energies with their ground state, 2 runs (32 atoms, 1 k-point): 67 s (2,128 bands, 100 eV screening cutoff) and 79 s (2,279 bands, 105 eV screening cutoff) on 4 vCPUs (Intel Xeon).", "r²SCAN+rVV10 single point with band energies, 2 runs (32 atoms, 18 k-points, bands at 1 k-point): 10 to 11 s each on 16 vCPUs (Intel Xeon).", "r²SCAN single point (32 atoms, 18 k-points): 36 s on 4 vCPUs (Intel Xeon).", "r²SCAN single point (32 atoms, 75 k-points): 15 s on 16 vCPUs (AMD EPYC).", "r²SCAN single point with band energies, 3 runs (32 atoms, 18 k-points): from 10 s (bands at 10 k-points) to 35 s (bands at 48 k-points) on 16 vCPUs, summing to 55 s.", "r²SCAN single point with band energies (32 atoms, 18 k-points, bands at 1 k-point): 32 s on 4 vCPUs (Intel Xeon).", "r²SCAN+SOC single point with band energies (32 atoms, 18 k-points, with a search for the band edges over many further k-points): 51 s on 16 vCPUs (AMD EPYC).", "Together these used 8.0 vCPU-hours."]}}